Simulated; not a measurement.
{"formula": "CuInTe2", "space_group": "P-4m2", "property": "Seebeck coefficient against doping and temperature", "of": {"carriers": "holes"}, "method": {"name": "Boltzmann equation at a constant relaxation time, on r²SCAN's bands with spin–orbit coupling and without rVV10", "program": "The DFT code and BoltzTraP2 26.3.1", "known_error": "In our tests on 18 doped crystals with gaps under 1 eV in r²SCAN, it missed 76 measured coefficients by 24 μV/K in the median, and nine in ten by under 100."}, "notes": ["BoltzTraP2 interpolated the bands from 203 k-points that symmetry leaves distinct, and misses further points near the edges by about 1 meV.", "The undoped values hang on the gap, and the coefficient above all on the assumption that electrons and holes have the same relaxation time. At 300 K they hold only for a perfect crystal, since a real one's defects can outnumber so few carriers.", "Each mass is that of one parabolic band with as many holes and the same conductivity or Seebeck coefficient. Those are of the holes alone, and count the undoped crystal's own among them.", "The values without an axis are for grains of all orientations side by side.", "While one sign of carrier conducts, the coefficient depends on how the relaxation time changes with energy, and not on its length. The second set of values has scattering in proportion to the density of states, which in doped crystals missed measurements by more, nearly always falling short, and sometimes had the wrong sign.", "Doping only moves the Fermi level in the static crystal's bands, which is crude at 10²¹ per cm³. Phonon drag and polarons are left out, and whether the crystal can be so doped or so heated isn't calculated.", "The remaining notes are on the crystal's structure and ground state.", "The ground state's two gaps alone don't show whether spin–orbit coupling has inverted the bands.", "r²SCAN+rVV10 puts Cu's and Ag's filled d levels too high, so such a compound's gap is typically 0.6 to 1.1 eV too narrow, and can close.", "With spin–orbit coupling a gap in r²SCAN+rVV10 is usually too narrow, unless the bands are inverted, so it needn't be nearer the real one than the gap without."], "caution": "Some of these results are doubtful; see the notes after them.", "values": {"net_doping_per_cm3": [1e+18, 1e+19, 1e+20, 1e+21], "seebeck_coefficient_microvolt_per_K": {"300 K": [409, 250, 96, 33], "600 K": [-98, 230, 168, 67], "900 K": [-107, -5, 208, 101]}, "seebeck_coefficient_with_scattering_by_density_of_states_microvolt_per_K": {"300 K": [135, 175, 55, 5], "600 K": [-189, -39, 100, 13], "900 K": [-154, -143, 74, 26]}, "seebeck_coefficient_by_axis_microvolt_per_K": {"a": {"300 K": [408, 250, 96, 34], "600 K": [-106, 227, 170, 69], "900 K": [-113, -12, 210, 104]}, "c": {"300 K": [413, 250, 95, 31], "600 K": [-80, 237, 165, 63], "900 K": [-93, 9, 204, 94]}}, "conductivity_over_relaxation_time_1e18_per_ohm_m_s": {"300 K": [0.059, 0.57, 5.3, 39], "600 K": [0.47, 0.64, 5.0, 38], "900 K": [1.8, 1.7, 4.8, 37]}, "conductivity_over_relaxation_time_by_axis_1e18_per_ohm_m_s": {"a": {"300 K": [0.058, 0.55, 5.1, 39], "600 K": [0.47, 0.63, 4.9, 38], "900 K": [1.9, 1.7, 4.7, 37]}, "c": {"300 K": [0.062, 0.6, 5.6, 38], "600 K": [0.47, 0.66, 5.2, 37], "900 K": [1.8, 1.6, 4.9, 36]}}, "undoped_seebeck_coefficient_microvolt_per_K": {"300 K": -254, "600 K": -149, "900 K": -116}, "undoped_seebeck_coefficient_with_scattering_by_density_of_states_microvolt_per_K": {"300 K": -315, "600 K": -189, "900 K": -154}, "undoped_seebeck_coefficient_by_axis_microvolt_per_K": {"a": {"300 K": -262, "600 K": -157, "900 K": -122}, "c": {"300 K": -239, "600 K": -134, "900 K": -103}}, "undoped_conductivity_over_relaxation_time_1e18_per_ohm_m_s": {"300 K": 0.023, "600 K": 0.51, "900 K": 1.9}, "undoped_conductivity_over_relaxation_time_by_axis_1e18_per_ohm_m_s": {"a": {"300 K": 0.023, "600 K": 0.52, "900 K": 1.9}, "c": {"300 K": 0.023, "600 K": 0.5, "900 K": 1.8}}, "undoped_carriers_of_each_sign_per_cm3": {"300 K": 8.6e+16, "600 K": 2.4e+18, "900 K": 1e+19}, "fermi_level_below_the_valence_band_top_eV": {"300 K": [-0.06, 0.01, 0.11, 0.39], "600 K": [-0.13, -0.06, 0.09, 0.38], "900 K": [-0.15, -0.12, 0.04, 0.36]}, "conductivity_mass_in_electron_masses": {"300 K": [0.49, 0.5, 0.53, 0.73], "600 K": [0.54, 0.54, 0.57, 0.74], "900 K": [0.59, 0.59, 0.61, 0.77]}, "seebeck_mass_in_electron_masses": {"300 K": [0.66, 0.68, 0.74, 1.1], "600 K": [0.74, 0.75, 0.79, 1.1], "900 K": [0.83, 0.83, 0.87, 1.2]}, "highest_power_factor_over_relaxation_time_1e10_W_per_m_K2_s": {"300 K": 5.0, "600 K": 17, "900 K": 37}, "doping_at_that_power_factor_per_cm3": {"300 K": 6e+19, "600 K": 1e+21, "900 K": 1e+21}, "seebeck_coefficient_at_that_power_factor_microvolt_per_K": {"300 K": 128, "600 K": 67, "900 K": 101}, "with_a_coefficient_of_at_least_100_microvolt_per_K": {"highest_power_factor_over_relaxation_time_1e10_W_per_m_K2_s": {"600 K": 16}, "doping_at_that_power_factor_per_cm3": {"600 K": 3e+20}, "seebeck_coefficient_at_that_power_factor_microvolt_per_K": {"600 K": 101}}, "gap_of_these_bands_eV": 0.19}, "structure": {"cell": {"a": 4.39, "c": 6.194}, "sites": [["Cu", "1a", 0, 0, 0], ["In", "1c", 0.5, 0.5, 0.5], ["Te", "2g", 0, 0.5, 0.217]], "relaxed_in": "r²SCAN+rVV10", "starting_structure": "a calculated one from the Materials Project"}, "ground_state": {"method": "r²SCAN+rVV10", "program": "dft", "energy_above_hull_meV_per_atom": 0, "magnetic_order": "none"}, "notes_on_the_results": {"notes": ["The undoped crystal's own electrons and holes change the coefficient by 10 μV/K or more up to 10¹⁸ per cm³ at 300 K, up to 10¹⁹ at 600 K and up to 10²⁰ at 900 K, and the second set's often at heavier doping and lower temperature too. Those values, of which some even have their sign reversed, hang on the gap, and on giving electrons and holes the same relaxation time. r²SCAN usually makes a gap too narrow. HSE06 gives these bands a gap of 0.63 eV.", "The bands have a gap of 0.19 eV, against a gap of 0.36 eV without spin–orbit coupling.", "Within 0.3 eV of their top, the valence bands have maxima at Γ (one valley) and at Γ (one valley, 0.03 eV lower).", "The highest power factor is sought among the dopings of 10¹⁷ to 10²¹ per cm³ that give the coefficient the carriers' own sign, and leave the Fermi level within 0.5 eV of the gap. At 600 and 900 K it is still rising at one of those limits. At 600 K its coefficient is under 100 μV/K in size, so the carriers' own conduction of heat would leave a poor thermoelectric."]}, "run_times": {"this_property": ["r²SCAN single point, 2 runs (4 atoms): 5 s (72 k-points) and 8 s (288 k-points) on 4 vCPUs (AMD EPYC).", "r²SCAN single point with band energies, 3 runs (4 atoms, 245 k-points): from 6 s (bands at 3 k-points) to 13 s (bands at 100 k-points) on 4 vCPUs (AMD EPYC), summing to 26 s.", "r²SCAN+SOC single point with band energies, 2 runs (4 atoms, 150 k-points): 19 s (bands at 42 k-points) and 20 s (bands at 35 k-points) on 4 vCPUs (AMD EPYC).", "r²SCAN+SOC single point with band energies, 2 runs (4 atoms, 150 k-points): 12 s (bands at 86 k-points) and 12 s (bands at 76 k-points) on 16 vCPUs (AMD EPYC).", "BoltzTraP2, band interpolation and Boltzmann transport (4 atoms, 8 bands, 203 irreducible k-points): 14 s on 4 vCPUs (AMD EPYC).", "BoltzTraP2, band interpolation and search for valleys (4 atoms, 8 bands, 203 irreducible k-points): 13 s on 4 vCPUs (AMD EPYC).", "Together these used 13 vCPU-minutes."]}}